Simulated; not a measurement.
{"formula": "Mg3ZnO4", "space_group": "P4/mmm", "property": "band gap under pressure", "method": {"name": "r²SCAN, from cells of slightly less and more volume with the shape and atoms relaxed, at 0 K", "program": "dft", "known_error": "In our tests of r²SCAN on nine mostly stiff crystals without moments, the gap's dE/d ln V was on average 1.0 eV from the measured one and its dE/dP 7 meV per GPa, though a soft crystal's error per GPa can be many times that."}, "notes": ["The remaining notes are on the crystal's structure and ground state.", "The gap in r²SCAN is typically 20 to 30% too narrow, by our tests."], "values": {"gap_slope_with_pressure_meV_per_GPa": 32.9, "gap_slope_with_log_volume_eV": -5.7, "least_direct_gap_slope_with_log_volume_eV": -8.9, "hydrostatic_bulk_modulus_GPa": 173}, "structure": {"cell": {"a": 2.987, "c": 8.439}, "sites": [["Mg", "1a", 0, 0, 0], ["Mg", "2h", 0.5, 0.5, 0.2505], ["Zn", "1b", 0, 0, 0.5], ["O", "1c", 0.5, 0.5, 0], ["O", "1d", 0.5, 0.5, 0.5], ["O", "2g", 0, 0, 0.2476]], "relaxed_in": "r²SCAN", "starting_structure": "a calculated one from the Alexandria database"}, "ground_state": {"method": "r²SCAN", "program": "dft", "energy_above_hull_meV_per_atom": 24, "band_gap_eV": 3.37, "magnetic_order": "none"}, "notes_on_the_results": {"notes": ["With 2% less and more volume (steps of 0.02 in ln V), and the shape and atoms relaxed, the pressure changes by +3.61 and −3.32 GPa, which is a bulk modulus of 173 GPa. Each 1% of volume changes a by 0.34% and c by 0.33%.", "The r²SCAN gap changes by +116 meV when squeezed and by −112 meV when stretched, so dE/d ln V is −5.70 eV and dE/dP is 32.9 meV per GPa.", "The least direct gap changes by +180 meV when squeezed and by −176 meV when stretched, so its dE/d ln V is −8.90 eV and its dE/dP is 51.5 meV per GPa."]}, "run_times": {"this_property": ["r²SCAN relaxation in a fixed cell, 5 runs (8 atoms, 486 k-points): from 7 s (1 step) to 12 s (4 steps) on 4 vCPUs (AMD EPYC), summing to 46 s.", "r²SCAN single point with band energies, 3 runs (8 atoms, 128 k-points, bands at 41 k-points): 6 s each on 4 vCPUs (AMD EPYC), summing to 18 s.", "Together these used 4.3 vCPU-minutes."]}}